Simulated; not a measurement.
{"formula": "NH4CuWSe4", "space_group": "P1", "property": "Bader charges", "method": {"name": "r²SCAN+rVV10, with Bader's analysis of the density", "program": "our DFT code", "known_error": "In our tests on over 100 crystals, our DFT code's and VASP's mean charges of an element differed by 0.01 e in the median, and by about 0.3 e at most, in perchlorates, where our DFT code's match a calculation with all the electrons."}, "notes": ["Sites are numbered by element in the order of the structure's list, and are given only where an element's atoms differ by 0.05 e or more.", "A Bader charge is not an oxidation state: in a salt it's usually smaller, and in an alloy it also counts how the atoms share the space.", "Our own script averages the atoms' charges, and gives any maximum of the density on a bond between two like atoms of a non-metal or metalloid to those atoms.", "The values leave out spin–orbit coupling.", "The remaining notes are on the crystal's structure and ground state.", "r²SCAN+rVV10 puts Cu's and Ag's filled d levels too high, so such a compound's gap is typically 0.6 to 1.1 eV too narrow, and can close."], "structure": {"cell": {"a": 5.543, "b": 6.445, "c": 6.51, "alpha": 81.28, "beta": 64.89, "gamma": 64.72}, "sites": [["N", "1a", 0, 0, 0], ["H", "1a", 0.0264, 0.8452, 0.079], ["H", "1a", 0.0703, 0.0914, 0.061], ["H", "1a", 0.1193, 0.9682, 0.8269], ["H", "1a", 0.7841, 0.0942, 0.0322], ["Cu", "1a", 0.2478, 0.5054, 0.5001], ["W", "1a", 0.7472, 0.5057, 0.5009], ["Se", "1a", 0.1913, 0.4157, 0.18], ["Se", "1a", 0.3886, 0.8238, 0.4212], ["Se", "1a", 0.6247, 0.19, 0.5822], ["Se", "1a", 0.7836, 0.5964, 0.817]], "relaxed_in": "r²SCAN+rVV10", "starting_structure": "a calculated one from the Open Quantum Materials Database"}, "values": {"mean_charges_e": {"N": -1.14, "H": 0.48, "Cu": 0.37, "W": 1.41, "Se": -0.64}, "charges_of_unlike_sites_e": {"Se1": -0.69, "Se2": -0.65, "Se3": -0.62, "Se4": -0.62}, "mean_basin_volumes_Å3": {"N": 15.6, "H": 3.3, "Cu": 14.1, "W": 16.4, "Se": 32.8}}, "ground_state": {"method": "r²SCAN+rVV10", "program": "our DFT code", "energy_above_hull_meV_per_atom": 0, "magnetic_order": "none"}, "run_times": {"this_property": ["Our DFT code, r²SCAN+rVV10 single point with Bader charges (11 atoms, 252 k-points): 28 s on 16 vCPUs (Intel Xeon)."]}}